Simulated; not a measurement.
{"formula": "NaBC6H3F5", "space_group": "P2_1", "property": "phonon spectrum", "method": {"name": "harmonic phonons by finite displacements in r²SCAN+rVV10", "program": "The DFT code for the forces and phonopy 4.13 for the interpolation, with our own scripts for the force constants and sums", "known_error": "In our tests of r²SCAN on insulators without moments, the highest optical frequency at Γ, without any longitudinal shift, was typically 1.3% from the measured one (91 crystals) and the entropy at 298 K 1.2% (62), with nine in ten within about 6 and 4%, but one soft polar mode was 30% too low."}, "notes": ["The force constants are from frozen waves at 8 distinct wavevectors, on a superlattice that is at least 9 Å across.", "The LO–TO splitting is from Born charges and ε∞ found by perturbation theory with r²SCAN.", "The optical frequencies at Γ are without the shift of the longitudinal modes.", "The sums over the modes are given whether or not the crystal survives to each temperature, and leave out anharmonicity and thermal expansion.", "An instability between the calculated wavevectors could be missed, as could a weak one to a uniform strain.", "The Debye temperature is that of a Debye spectrum with the same mean frequency, and can lie far from the usual one, which rests on the sound waves.", "Wavevectors q are in the reciprocal axes of the conventional cell.", "The remaining notes are on the crystal's structure and ground state.", "The gap in r²SCAN+rVV10 is typically 20 to 30% too narrow, by our tests."], "caution": "Some of these results are doubtful; see the notes after them.", "values": {"has_imaginary_modes": null, "highest_frequency_cm-1": 2415, "optical_frequencies_at_gamma_cm-1": [32, 50, 56, 58, 69, 88, 92, 102, 104, 125, 129, 149, 152, 157, 167, 181, 185, 193, 211, 229, 231, 271, 271, 278, 280, 283, 286, 315, 320, 338, 347, 349, 349, 353, 356, 407, 408, 448, 452, 460, 461, 528, 539, 559, 561, 593, 595, 605, 606, 654, 654, 716, 716, 726, 726, 888, 889, 893, 896, 904, 907, 984, 984, 1079, 1083, 1119, 1124, 1135, 1141, 1275, 1283, 1293, 1293, 1320, 1320, 1363, 1363, 1378, 1379, 1466, 1466, 1529, 1536, 1633, 1633, 1661, 1662, 2316, 2317, 2378, 2380, 2405, 2413], "highest_longitudinal_frequency_at_gamma_cm-1": 2415, "frequencies_at_zone_boundary_cm-1": {"q = (0, 0, 1/2)": [16, 23, 29, 37, 41, 46, 62, 75, 83, 85, 105, 109, 120, 129, 149, 153, 157, 169, 182, 183, 195, 215, 231, 231, 272, 275, 275, 280, 283, 287, 316, 319, 338, 348, 349, 350, 354, 354, 408, 408, 450, 451, 460, 460, 528, 539, 559, 561, 594, 594, 605, 606, 654, 654, 716, 716, 726, 726, 888, 889, 896, 897, 907, 907, 984, 985, 1081, 1083, 1119, 1124, 1142, 1143, 1276, 1282, 1293, 1294, 1320, 1320, 1363, 1363, 1378, 1379, 1466, 1467, 1536, 1538, 1633, 1633, 1661, 1663, 2316, 2324, 2380, 2380, 2405, 2414], "q = (0, 1/2, 0)": [33, 33, 47, 47, 56, 56, 72, 72, 88, 88, 114, 114, 122, 122, 141, 141, 167, 167, 186, 186, 202, 202, 231, 231, 272, 272, 277, 277, 286, 286, 318, 318, 345, 345, 351, 351, 354, 354, 407, 407, 448, 448, 457, 457, 534, 534, 557, 557, 596, 596, 606, 606, 654, 654, 716, 716, 725, 725, 888, 888, 895, 895, 909, 909, 993, 993, 1084, 1084, 1114, 1114, 1140, 1140, 1284, 1284, 1293, 1293, 1321, 1321, 1364, 1364, 1378, 1378, 1478, 1478, 1531, 1531, 1633, 1633, 1661, 1661, 2314, 2314, 2381, 2381, 2413, 2413], "q = (1/2, 1/2, 1/2)": [33, 33, 56, 56, 64, 64, 81, 81, 90, 90, 118, 118, 129, 129, 162, 162, 173, 173, 185, 185, 195, 195, 226, 226, 273, 273, 280, 280, 287, 287, 319, 319, 342, 342, 351, 351, 358, 358, 404, 404, 451, 451, 460, 460, 544, 544, 559, 559, 595, 595, 607, 607, 652, 652, 717, 717, 725, 725, 889, 889, 894, 894, 906, 906, 986, 986, 1085, 1085, 1117, 1117, 1135, 1135, 1286, 1286, 1292, 1292, 1320, 1320, 1361, 1361, 1390, 1390, 1468, 1468, 1529, 1529, 1633, 1633, 1663, 1663, 2314, 2314, 2386, 2386, 2413, 2413], "q = (1/2, 1/2, 0)": [33, 33, 57, 57, 63, 63, 82, 82, 89, 89, 117, 117, 130, 130, 163, 163, 172, 172, 185, 185, 196, 196, 226, 226, 273, 273, 280, 280, 286, 286, 319, 319, 342, 342, 350, 350, 358, 358, 404, 404, 451, 451, 459, 459, 544, 544, 559, 559, 595, 595, 607, 607, 652, 652, 717, 717, 725, 725, 889, 889, 894, 894, 906, 906, 986, 986, 1085, 1085, 1117, 1117, 1135, 1135, 1286, 1286, 1292, 1292, 1320, 1320, 1361, 1361, 1390, 1390, 1468, 1468, 1529, 1529, 1633, 1633, 1663, 1663, 2314, 2314, 2386, 2386, 2413, 2413], "q = (1/2, 0, 0)": [35, 43, 49, 54, 62, 76, 81, 93, 100, 106, 112, 114, 126, 129, 156, 157, 166, 179, 182, 185, 193, 197, 227, 227, 271, 272, 276, 280, 286, 290, 316, 318, 341, 350, 352, 355, 359, 359, 405, 405, 447, 450, 458, 458, 540, 547, 557, 559, 595, 598, 607, 607, 652, 652, 717, 717, 725, 725, 888, 889, 894, 895, 905, 906, 989, 990, 1077, 1080, 1118, 1126, 1135, 1136, 1283, 1284, 1292, 1293, 1318, 1321, 1361, 1362, 1383, 1385, 1470, 1475, 1528, 1528, 1633, 1635, 1661, 1662, 2316, 2316, 2382, 2391, 2409, 2414], "q = (0, 1/2, 1/2)": [36, 36, 39, 39, 55, 55, 73, 73, 90, 90, 114, 114, 122, 122, 141, 141, 166, 166, 187, 187, 201, 201, 231, 231, 272, 272, 277, 277, 286, 286, 318, 318, 345, 345, 351, 351, 354, 354, 407, 407, 448, 448, 457, 457, 534, 534, 557, 557, 596, 596, 606, 606, 654, 654, 716, 716, 725, 725, 888, 888, 895, 895, 909, 909, 992, 992, 1084, 1084, 1116, 1116, 1138, 1138, 1284, 1284, 1293, 1293, 1321, 1321, 1364, 1364, 1378, 1378, 1477, 1477, 1532, 1532, 1633, 1633, 1661, 1661, 2314, 2314, 2381, 2381, 2413, 2413], "q = (1/2, 0, 1/2)": [36, 40, 52, 54, 62, 77, 86, 89, 101, 101, 110, 118, 122, 132, 157, 158, 162, 179, 181, 188, 193, 196, 225, 228, 273, 273, 276, 280, 286, 289, 314, 319, 342, 350, 353, 353, 359, 360, 405, 406, 448, 449, 457, 458, 540, 547, 558, 558, 596, 597, 606, 607, 652, 652, 717, 717, 725, 725, 888, 889, 894, 895, 905, 906, 989, 990, 1078, 1079, 1119, 1126, 1135, 1137, 1283, 1284, 1292, 1293, 1318, 1321, 1361, 1361, 1384, 1385, 1472, 1473, 1528, 1528, 1633, 1635, 1661, 1662, 2316, 2316, 2382, 2391, 2409, 2414]}, "dispersion_cm-1": {"(ζ, 0, 0)": {"ζ = 0": [0, 0, 0, 32, 49, 56, 58, 69, 88, 92, 103, 104, 128, 129, 149, 152, 157, "…", 2320, 2380, 2384, 2405, 2415], "ζ = 1/4*": [20, 33, 37, 46, 54, 67, 77, 79, 92, 101, 105, 107, 129, 138, 152, "…", 2318, 2380, 2389, 2407, 2414], "ζ = 1/2": [35, 43, 49, 54, 62, 76, 81, 93, 100, 106, 112, 114, 126, 129, 156, "…", 2316, 2382, 2391, 2409, 2414]}, "(0, ζ, 0)": {"ζ = 0": [0, 0, 0, 32, 50, 56, 58, 69, 88, 93, 102, 104, 125, 131, 151, 152, 160, "…", 2317, 2379, 2382, 2411, 2413], "ζ = 1/4*": [18, 24, 37, 39, 52, 56, 69, 78, 79, 92, 102, 108, 123, 126, 152, "…", 2315, 2379, 2382, 2412, 2413], "ζ = 1/2": [33, 33, 47, 47, 55, 55, 72, 72, 88, 88, 114, 114, 122, 122, 141, 141, 167, 167, 186, 186, 202, 202, 231, 231, 272, 272, 277, 277, 286, 286, "…", 1633, 1633, 1661, 1661, 2314, 2314, 2381, 2381, 2413, 2413]}, "(0, 0, ζ)": {"ζ = 0": [0, 0, 0, 32, 49, 56, 60, 70, 88, 92, 103, 104, 125, 129, 149, 152, 157, "…", 2324, 2380, 2380, 2405, 2414], "ζ = 1/4*": [11, 13, 24, 32, 43, 53, 62, 72, 86, 88, 103, 108, 122, 130, 149, "…", 2324, 2380, 2380, 2405, 2414], "ζ = 1/2": [16, 23, 29, 37, 41, 46, 62, 75, 83, 85, 105, 109, 120, 129, 149, "…", 2324, 2380, 2380, 2405, 2414]}}, "density_of_states": {"bin_width_cm-1": 200, "percent_of_modes": [22, 17, 12, 8, 8, 6, 10, 4, 4, 0, 0, 4, 2]}, "mean_frequency_cm-1": 760, "mean_frequency_by_element_cm-1": {"Na": 163, "B": 670, "C": 906, "H": 1361, "F": 361}, "debye_temperature_of_the_mean_frequency_K": 1457, "widest_gap_cm-1": 651, "branch_groups": [{"branches": 22, "range_cm-1": [0, 215], "kinetic_energy_percent": {"F": 54, "Na": 25, "C": 17}}, {"branches": 2, "range_cm-1": [225, 232], "kinetic_energy_percent": {"F": 52, "C": 42}}, {"branches": 6, "range_cm-1": [271, 292], "kinetic_energy_percent": {"F": 66, "B": 17}}, {"branches": 2, "range_cm-1": [314, 321], "kinetic_energy_percent": {"F": 83}}, {"branches": 6, "range_cm-1": [338, 360], "kinetic_energy_percent": {"F": 37, "C": 28, "B": 21, "H": 12}}, {"branches": 2, "range_cm-1": [404, 408], "kinetic_energy_percent": {"C": 85, "F": 15}}, {"branches": 4, "range_cm-1": [447, 461], "kinetic_energy_percent": {"F": 57, "C": 30}}, {"branches": 2, "range_cm-1": [528, 547], "kinetic_energy_percent": {"H": 90}}, {"branches": 2, "range_cm-1": [556, 561], "kinetic_energy_percent": {"F": 58, "B": 20, "C": 14}}, {"branches": 2, "range_cm-1": [593, 598], "kinetic_energy_percent": {"F": 67, "C": 21}}, {"branches": 2, "range_cm-1": [605, 607], "kinetic_energy_percent": {"C": 73, "H": 14, "F": 10}}, {"branches": 2, "range_cm-1": [652, 654], "kinetic_energy_percent": {"C": 96}}, {"branches": 2, "range_cm-1": [716, 717], "kinetic_energy_percent": {"C": 93}}, {"branches": 2, "range_cm-1": [725, 726], "kinetic_energy_percent": {"C": 66, "H": 18, "F": 15}}, {"branches": 6, "range_cm-1": [888, 911], "kinetic_energy_percent": {"H": 39, "C": 36, "F": 13, "B": 12}}, {"branches": 2, "range_cm-1": [984, 996], "kinetic_energy_percent": {"C": 45, "F": 32, "H": 18}}, {"branches": 2, "range_cm-1": [1077, 1086], "kinetic_energy_percent": {"C": 57, "F": 25, "H": 18}}, {"branches": 2, "range_cm-1": [1114, 1126], "kinetic_energy_percent": {"C": 65, "F": 32}}, {"branches": 2, "range_cm-1": [1134, 1144], "kinetic_energy_percent": {"H": 57, "B": 24, "C": 14}}, {"branches": 4, "range_cm-1": [1275, 1295], "kinetic_energy_percent": {"H": 48, "C": 42}}, {"branches": 2, "range_cm-1": [1318, 1321], "kinetic_energy_percent": {"H": 94}}, {"branches": 2, "range_cm-1": [1361, 1364], "kinetic_energy_percent": {"C": 99}}, {"branches": 2, "range_cm-1": [1378, 1390], "kinetic_energy_percent": {"C": 89}}, {"branches": 2, "range_cm-1": [1466, 1481], "kinetic_energy_percent": {"C": 94}}, {"branches": 2, "range_cm-1": [1528, 1539], "kinetic_energy_percent": {"C": 90}}, {"branches": 2, "range_cm-1": [1633, 1635], "kinetic_energy_percent": {"C": 99}}, {"branches": 2, "range_cm-1": [1661, 1663], "kinetic_energy_percent": {"C": 99}}, {"branches": 2, "range_cm-1": [2314, 2328], "kinetic_energy_percent": {"H": 94}}, {"branches": 2, "range_cm-1": [2378, 2391], "kinetic_energy_percent": {"H": 94}}, {"branches": 2, "range_cm-1": [2405, 2415], "kinetic_energy_percent": {"H": 90}}], "zero_point_energy_meV_per_atom": 141.3, "vibrational_free_energy_meV_per_atom": {"50 K": 141, "100 K": 139, "200 K": 131, "298 K": 118, "600 K": 54, "1000 K": -75}, "vibrational_entropy_J_per_K_mol_atoms": {"50 K": 2.0, "100 K": 4.9, "200 K": 10.2, "298 K": 14.7, "600 K": 25.7, "1000 K": 36.0}, "isochoric_heat_capacity_J_per_K_mol_atoms": {"50 K": 2.8, "100 K": 5.7, "200 K": 9.9, "298 K": 12.9, "600 K": 18.5, "1000 K": 21.7}, "isochoric_specific_heat_at_298_K_J_per_g_K": 1.01, "mean_on_site_force_constant_N_per_m": {"Na": 43, "B": 502, "C": 766, "H": 142, "F": 262}, "rms_displacement_along_one_axis_at_298_K_Å": null, "rms_displacement_along_one_axis_at_0_K_Å": null, "rms_displacement_by_axis_at_298_K_Å": null}, "structure": {"cell": {"a": 4.5, "b": 6.14, "c": 12.531, "beta": 89.49}, "sites": [["Na", "2a", 0.2062, 0, 0.4115], ["B", "2a", 0.2924, 0.2337, 0.5954], ["C", "2a", 0.2518, 0.8872, 0.7214], ["C", "2a", 0.3204, 0.5354, 0.1425], ["C", "2a", 0.3299, 0.7601, 0.8084], ["C", "2a", 0.3765, 0.088, 0.6976], ["C", "2a", 0.4109, 0.6548, 0.23], ["C", "2a", 0.451, 0.3344, 0.1234], ["H", "2a", 0.0505, 0.1804, 0.5605], ["H", "2a", 0.2872, 0.4265, 0.6193], ["H", "2a", 0.4818, 0.212, 0.5246], ["F", "2a", 0.0331, 0.8066, 0.6577], ["F", "2a", 0.1119, 0.6101, 0.0774], ["F", "2a", 0.1947, 0.5712, 0.8284], ["F", "2a", 0.2746, 0.8501, 0.2444], ["F", "2a", 0.3685, 0.2152, 0.0404]], "relaxed_in": "r²SCAN+rVV10", "starting_structure": "a measured one from the Crystallography Open Database"}, "ground_state": {"method": "r²SCAN+rVV10", "program": "dft", "energy_above_hull_meV_per_atom": 727, "magnetic_order": "none"}, "notes_on_the_results": {"notes": ["No mode is imaginary at the wavevectors that were calculated. Between them the interpolation dips to 10i cm⁻¹ in a few modes, which is probably its own error. Calculated directly at q = (1/8, 0, 0), where it gave 9i, the lowest mode is 14 cm⁻¹.", "The mode of 16 cm⁻¹ at q = (0, 0, 1/2) is within the calculation's noise of zero, and so might be imaginary.", "The zone's boundary is listed only where a wave doubles the cell. The softest mode there has 52% of its kinetic energy on F and 34% on C, and moves the atoms mostly along b. F moves furthest.", "The displacements are unsettled and may be far off, and the sums at 50 to 200 K are less sure than the rest, since they rest on the longest waves, which the interpolation makes too soft.", "The dispersion's lines are in the reciprocal axes of the conventional cell, and run from Γ up to the wave that doubles the primitive cell. A point with * is interpolated, which is least sure for the lowest branches, and can make a real mode imaginary. At ζ = 0 the longitudinal modes have their shift for that direction. On a superlattice under 10 Å across, a low mode with * can be off by half or more, as one was in our test of HfVGe. Here the interpolation may well make the lowest modes too soft. Only the lowest and the highest modes are listed, and … stands for the rest.", "The remaining notes are on the crystal's structure and ground state.", "Its volume ends 8% smaller than in the measured structure from which it began. The calculation leaves out thermal and zero-point expansion."]}, "run_times": {"this_property": ["r²SCAN+rVV10 single point, 482 runs: from 8 s (32 atoms, 48 k-points) to 4.4 min (256 atoms, 6 k-points) on 16 vCPUs, summing to 5.2 h.", "r²SCAN DFPT permittivity and Born charges with their ground state (32 atoms, 30 k-points, further k-points of its own for the field's response): 30 s on 16 vCPUs (Intel Xeon).", "phonopy, phonon spectrum and thermal properties from given force constants (32 atoms): 11 s on 4 vCPUs (AMD EPYC).", "phonopy, phonon density of states from given force constants (32 atoms): 4 s on 4 vCPUs (AMD EPYC).", "phonopy, phonon dispersion from given force constants (32 atoms): 2 s on 4 vCPUs (AMD EPYC).", "Together these used 83 vCPU-hours."]}}